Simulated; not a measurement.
{"formula": "MgNi6Sb", "space_group": "Pmm2", "property": "Mössbauer parameters", "of": {"nucleus": "121Sb"}, "method": {"name": "r²SCAN", "program": "dft", "known_error": "In our tests its isomer shifts missed 16 measured ones by 0.5 mm/s on average, and its quadrupole couplings missed 83 measured ones of various elements, three of them Sb's, by 10% in the median."}, "notes": ["The parameters are for atoms at rest. Velocities are for the γ ray of 37.13 keV. The coupling is eQVzz, for the ground level's tabulated quadrupole moment Q of −543 mb (Stone, IAEA, INDC(NDS)-0833, 2021).", "The hyperfine field rests on the calculated magnetic order, leaves out its orbital and dipolar parts, and isn't given as a value. At Sb in Pd₂MnSb it was 15% too large (Phys. Rev. C 13, OSTI 7362589).", "The isomer shift is against InSb, from the density at the nucleus by a straight line that is fitted to the measured shifts of 16 sites. In our tests that line put InSb itself at +0.47 mm/s, and not at zero. How well it ranks similar crystals hasn't been tested.", "Spin–orbit coupling is left out, which can move the gradients at and beside Sb. In our tests it moved some heavy elements' by next to nothing, and Bi's in Bi₂Se₃ by over half.", "The gradients are those of the magnetic state, whose order, uneven filling of the orbitals or slight distortion can give a site a gradient or an asymmetry that the structure's symmetry forbids.", "Where the asymmetry is near 1, the signs and Vzz's axis say little."], "caution": "The crystal's structure or ground state is in some doubt; see the notes after the results.", "structure": {"cell": {"a": 4.154, "b": 5.199, "c": 4.51}, "sites": [["Mg", "1a", 0, 0, 0], ["Ni", "1b", 0, 0.5, 0.0301], ["Ni", "1c", 0.5, 0, 0.6349], ["Ni", "2g", 0, 0.2445, 0.4972], ["Ni", "2h", 0.5, 0.2544, 0.1738], ["Sb", "1d", 0.5, 0.5, 0.6771]], "relaxed_in": "r²SCAN", "starting_structure": "a calculated one, made by putting other elements into a structure from the Materials Project or the Crystallography Open Database and relaxing it with the learned potential PET-OMat"}, "values": {"sites": {"Sb": {"isomer_shift_mm_per_s": 3.64, "quadrupole_coupling_mm_per_s": 0.98, "Vzz_1e21_V_per_m2": -2.23, "asymmetry": 0.94, "Vzz_axis": "along c", "contact_hyperfine_field_T": null}}}, "ground_state": {"method": "r²SCAN", "program": "dft", "energy_above_hull_meV_per_atom": 96, "magnetic_order": "antiferromagnetic", "kind_of_order_is_decided_in_this_method": false}, "notes_on_the_results": {"notes": ["At Sb the calculation gives a contact hyperfine field of size 2.0 T.", "By Löwdin's projections, Sb's valence shell holds 1.58 s and 3.75 p electrons, of which the p orbital along the axis of Vzz holds 1.26 electrons, and the two across it 1.24 each on average. These counts move charge from anions to cations, so they compare only between sites with like neighbours, and to about 0.03 electron. In our tests an imbalance of under 0.2 electron followed the gradient poorly. In a few test crystals an s electron was worth about −19 mm/s of shift, and a p electron +1.", "The remaining notes are on the crystal's structure and ground state.", "The magnetic order is undecided, since the lowest states are too close to rank with confidence. Only some starts reach its moments, and DFT often gives such a metal moments that the real one lacks, so this one's may not be real."]}, "run_times": {"this_property": ["r²SCAN single point with electric field gradients, 2 runs (16 atoms, spin-polarised): 89 s (448 k-points) and 2.5 min (936 k-points) on 16 vCPUs (AMD EPYC).", "r²SCAN single point (16 atoms, 448 k-points, spin-polarised): 1.8 min on 16 vCPUs (AMD EPYC).", "Together these used 93 vCPU-minutes."]}}